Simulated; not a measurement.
{"formula": "Nb9VO25", "space_group": "I-4", "property": "lattice thermal conductivity", "of": {"temperature_K": 300}, "method": {"name": "harmonic phonons by finite displacements in r²SCAN", "program": "Our DFT code for the forces and phonopy 4.13 for the interpolation, with our own scripts for the force constants and sums", "known_error": "In our tests of r²SCAN, 11 of 136 crystals with a measured structure had an imaginary mode, and in 7 crystals whose lowest mode was at 20i to 73i cm⁻¹, VASP's lay within 9 cm⁻¹ of it."}, "notes": ["Wavevectors q are in the reciprocal axes of the conventional cell. After ≡ comes the shortest equivalent one.", "The remaining notes are on the crystal's structure and ground state.", "In our tests on thirteen oxides of pentavalent V, the gap in r²SCAN was from 13% narrower than the measured one to 30% wider, and more often wider."], "caution": "Some of these results are doubtful; see the notes after them.", "values": {"conductivity_W_per_m_K": null}, "structure": {"cell": {"a": 15.79, "c": 3.818}, "sites": [["Nb", "2a", 0, 0, 0], ["Nb", "8g", 0.106, 0.2183, 0.0002], ["Nb", "8g", 0.1161, 0.6752, 0.992], ["V", "2c", 0, 0.5, 0.25], ["O", "2b", 0, 0, 0.5], ["O", "8g", 0.012, 0.7204, 0.9924], ["O", "8g", 0.0515, 0.116, 0.0013], ["O", "8g", 0.055, 0.4271, 0.4894], ["O", "8g", 0.112, 0.2513, 0.4979], ["O", "8g", 0.1473, 0.6584, 0.5012], ["O", "8g", 0.1764, 0.783, 0.0076]], "relaxed_in": "r²SCAN", "starting_structure": "a calculated one from the Materials Project"}, "ground_state": {"method": "r²SCAN", "program": "our DFT code", "energy_above_hull_meV_per_atom": 0, "magnetic_order": "none"}, "notes_on_the_results": {"notes": ["No conductivity was calculated, since the Boltzmann equation needs every phonon to be real.", "There are imaginary modes at 3 of the 4 wavevectors that were calculated. The lowest calculated mode is 137i cm⁻¹ at the zone-boundary point q = (0, 0, 1) ≡ (1, 0, 0). It has 79% of its kinetic energy on Nb and 21% on O, and moves the atoms mostly along c. Nb moves furthest. So the crystal would distort at 0 K, unless zero-point motion prevents it. Heat can make such a structure stable, which harmonic phonons can't show."]}, "run_times": {"this_property": ["Our DFT code, r²SCAN single point (35 atoms, 40 k-points): 41 s on 4 vCPUs (AMD EPYC).", "Our DFT code, r²SCAN single point, 241 runs: from 15 s (35 atoms, 40 k-points) to 67 s (70 atoms, 20 k-points) on 16 vCPUs, summing to 2.2 h.", "Our DFT code, r²SCAN DFPT permittivity and Born charges with their ground state (35 atoms, 40 k-points, further k-points of its own for the field's response): 47 s on 16 vCPUs (AMD EPYC).", "phonopy, phonon spectrum and thermal properties from given force constants (35 atoms): 21 s on 4 vCPUs (AMD EPYC).", "phonopy, phonon density of states from given force constants (35 atoms): 10 s on 4 vCPUs (AMD EPYC).", "Together these used 36 vCPU-hours."]}}